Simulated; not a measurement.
{"formula": "CuInHfS3", "space_group": "Cmcm", "property": "spin–orbit splittings at the band edges", "method": {"name": "r²SCAN with spin–orbit coupling", "program": "dft", "known_error": "In our tests on 11 semiconductors with no atom heavier than tellurium, r²SCAN's split-off energies were typically 5% under the measured ones (in Carrier and Wei, arXiv:cond-mat/0403409), while its gaps are usually too narrow, and its spin splittings have had only one test against measurement (Sakano et al., arXiv:1205.3005)."}, "notes": ["The bands, and so the gap, were made self-consistent with spin–orbit coupling, with no atom moved.", "The crystal has an inversion, which with time reversal keeps every level twofold, so no band's spins are split.", "The remaining notes are on the crystal's structure and ground state.", "r²SCAN puts Cu's and Ag's filled d levels too high, so such a compound's gap is typically 0.6 to 1.1 eV too narrow, and can close."], "structure": {"cell": {"a": 3.681, "b": 14.044, "c": 9.741}, "sites": [["Cu", "4c", 0, 0.4585, 0.25], ["In", "4c", 0, 0.7368, 0.25], ["Hf", "4a", 0, 0, 0], ["S", "4c", 0, 0.0606, 0.25], ["S", "8f", 0, 0.377, 0.0483]], "relaxed_in": "r²SCAN", "starting_structure": "a calculated one from the Alexandria database"}, "values": {"r²SCAN_gap_without_the_coupling_eV": 0.99, "r²SCAN_gap_with_the_coupling_eV": 0.98, "valence_top_at": "Γ", "conduction_bottom_at": "Γ", "valence_spin_splitting_meV": 0, "valence_spin_splitting_coefficient_α_eV_Å": 0, "conduction_spin_splitting_meV": 0, "conduction_spin_splitting_coefficient_α_eV_Å": 0}, "ground_state": {"method": "r²SCAN", "program": "dft", "energy_above_hull_meV_per_atom": 41, "magnetic_order": "none"}, "notes_on_the_results": {"notes": ["Without the coupling, neither edge is a threefold level that lies clear of the other bands, so no split-off energy is given."]}, "run_times": {"this_property": ["r²SCAN+SOC single point with band energies (12 atoms, 81 k-points, with a search for the band edges over many further k-points): 28 s on 16 vCPUs (AMD EPYC)."]}}